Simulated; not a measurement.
{"step": "(Cp)* → cyclo[CCHCHCHCH]* + H*", "abbreviations": {"Cp": "cyclopentadienyl, C5H5"}, "face": "hexagonal MoSi₂(10-11)", "about": "Part of a network of reactions for the thermal atomic layer deposition of MoSi2 on itself. The slab was cut from the crystal at rev-vdW-DF2's lattice (a = 4.612, c = 6.600 Å), and is 6.8 Å thick, with its lowest 45% of atoms held and Si outermost. In rev-vdW-DF2 it had the lowest surface energy, by only 0.7%, of 24 endings of 6 low-index faces that aren't polar, each in its smallest cell, at chemical potentials midway between those of the film's equilibria with its two neighbouring solids. In rev-vdW-DF2's tests of this slab with Cl, CO and an adatom, a finer k-mesh than the energies' moved an energy of adsorption by up to 0.02 eV (1.5%), a wider cell (where the site was the same) by 0.02 eV (1.3%), and more held layers by 0.03 eV (2.0%), where the percentages are of those energies' mean size. The solid MoSi2 of a cycle's reactions is the usual form, against which this one's static energy is +0.028 eV an atom in rev-vdW-DF2. The film is taken to be this form of the crystal, though it may grow in another, or be amorphous.", "method": "Plane-wave PAW DFT in our DFT code. rev-vdW-DF2 made the structures and vibrations, from starts that learned potentials proposed, and r²SCAN+rVV10, optB88-vdW and RPBE are single points on those structures. optB88-vdW is close kin to rev-vdW-DF2, so their agreement shows little, and RPBE has no dispersion, so it binds large fragments too weakly. A star marks what is adsorbed. Each fragment is alone in its cell on a clean face, where a film that grows is crowded and rough. Energies are electronic, with no zero-point energy unless they say so. The slab is Mo18Si42, with its lowest 27 atoms held, in a cell of 1.07 nm² by 25 Å, with a dipole correction. Its k-mesh is 2×2 shifted for structures and 3×3 for energies, which are extrapolated from a Gaussian smearing of 0.2 eV. Each energy had a search for lower electronic states. rev-vdW-DF2's also tested for a magnet, and the other methods have spin only where it found one. Wavenumbers are with the slab held still, so by the reduced mass the stretch of a bond to one of its atoms is too low, by up to about half where that atom is much the lighter. Reactants and products are each at their lowest found, and apart, from runs that aren't among those timed here. Atoms count as bonded within 1.22 times the sum of their covalent radii plus 0.1 Å, and hollows of different stacking aren't told apart.", "search": "The learned potential PET-MAD began 18 scans and 40 guesses with the bonds half made, and refined the lowest, which it also tried at 24 other places. Another learned potential climbed from 32 copies of the lowest tops. DFT tried 2 of the lowest paths, and a lower one may exist. Moves between sites and conformers are taken to be faster than the step. One calculator jumped between all these structures, which is the likely cause of any warning on its trajectory's energy.", "known_errors": ["Against 15 barriers of small molecules on Ru, Rh, Ir and NiAl, derived from measurements (three are those of functionals that match molecular beams, one of them RPBE), the mean absolute error was 0.41 eV (46% of the mean size) in rev-vdW-DF2, 0.50 (55%) in r²SCAN+rVV10, 0.35 (39%) in optB88-vdW and 0.16 (18%) in RPBE. On average rev-vdW-DF2 put the 7 from the gas 0.56 eV (77%) too low, the 5 splittings on the surface 0.29 eV (31%) too low and the 3 recombinations 0.28 eV (22%) too high. In rev-vdW-DF2, 29 differences between them of over 0.2 eV (0.87 on average) were 58% off, and 86% had the right sign. So rev-vdW-DF2 missed our pass mark (0.2 eV and 25%, with differences under 50% off and 85% right in sign). RPBE met it. Trends between faces are barely tested. No measured case had a halogen, a precursor or a large ligand, or was on Mo or a silicide.", "A random 162 steps were searched again on PET-MAD alone, about three times as hard and from another seed. In rev-vdW-DF2 its top was over 0.1 eV lower (about 14% of a typical barrier) in 24, and that much higher in 11. Only 10 of the lower ones were converged saddles that lead to the products, and those were at most 0.5 eV lower.", "As a test of the program alone, VASP made r²SCAN+rVV10 single points on the same structures for 1099 steps of smaller fragments without spin. Its barriers differed from our DFT code's by a mean 0.004 eV (0.6% of their mean size), and by at most 0.03."], "outcome": "The top is a saddle that was converged on DFT's forces, with a negative curvature along its mode. DFT relaxations from its two sides gave the structures before and after it. Those could stop at 0.05 eV/Å, so either may be a shelf and no true minimum.", "reaction_energy_eV": {"rev-vdW-DF2": -0.62, "r²SCAN+rVV10": -0.72, "optB88-vdW": -0.6, "RPBE": -0.31, "range": "0.41 eV, 73% of their mean size (0.12 eV without RPBE)", "signs": "agree"}, "in_rev-vdW-DF2": {"apart": {"(Cp)*": "C to 1 Si (×2)", "cyclo[CCHCHCHCH]*": "C to 1 Mo and 1 Si; C to 1 Si", "H*": "H to 1 Mo and 1 Si"}, "along_the_path": {"before": {"eV_against_the_top_on_the_structures_mesh": -0.86, "parting_C1–H2_Å": 1.11, "bonded": "C to 1 Mo and 1 Si (×2); C to 1 Si"}, "top": {"eV_against_the_top_on_the_structures_mesh": 0.0, "parting_C1–H2_Å": 1.6, "bonded": "C to 1 Mo and 1 Si; H to 1 Si; C to 1 Mo; C to 1 Si"}, "after": {"eV_against_the_top_on_the_structures_mesh": -1.44, "parting_C1–H2_Å": 3.22, "bonded": "C to 1 Mo and 1 Si; H to 1 Si; C to 1 Si"}}, "at_the_top": {"bonds_to_the_slab_Å": {"C1–Si(s)": [1.97], "C1–Mo(s)": [2.29], "H2–Si(s)": [1.6], "C3–Mo(s)": [2.54], "C9–Si(s)": [1.97]}, "own_bonds_Å": {"C1–C3": 1.45, "C3–C5": 1.46, "C5–C7": 1.36, "C1–C9": 1.52, "C7–C9": 1.48}, "bader_charge_e": -1.49, "bader_charges_e": {"C1": -0.7, "C3": -0.15, "C5": -0.03, "C7": -0.04, "C9": -0.52}, "work_function_eV": {"clean": 5.07, "with_it": 4.45}, "d_band_centre_of_the_bonded_atoms_when_clean_eV": -0.1, "largest_move_of_a_slab_atom_Å": 0.29, "wavenumbers_cm-1": "1104i 105 142 217 234 270 350 536 598 625 738 751 800 858 884 899 945 984 1021 1082 1125 1196 1267 1327 1514 1684 3012 3065 3103 3123"}}, "run_times": ["a search for a fragment's poses with the learned potential PET-MAD (70 atoms): 665 s on 16 vCPUs (AMD EPYC).", "a search for a step's saddles with the learned potential PET-MAD (70 atoms): 1,127 s on 16 vCPUs (Intel Xeon).", "rev-vdW-DF2 search for a saddle and its ends in our DFT code, with the learned potential PET-MAD choosing the steps, 2 runs (70 atoms): 521 to 1,788 s each on 16 vCPUs (AMD EPYC, Intel Xeon).", "rev-vdW-DF2 relaxation of a slab in our DFT code (60 atoms): 35 s on 16 vCPUs (Intel Xeon).", "rev-vdW-DF2 single point on a slab in our DFT code, with a search for lower electronic states, 3 runs (60 to 70 atoms): 21 to 168 s each on 16 vCPUs (AMD EPYC, Intel Xeon).", "r²SCAN+rVV10 single point on a slab in our DFT code, with a search for lower electronic states, 2 runs (60 to 70 atoms): 94 to 187 s each on 16 vCPUs (Intel Xeon).", "optB88-vdW single point on a slab in our DFT code, with a search for lower electronic states, 2 runs (60 to 70 atoms): 38 to 46 s each on 16 vCPUs (AMD EPYC, Intel Xeon).", "RPBE single point on a slab in our DFT code, with a search for lower electronic states, 2 runs (60 to 70 atoms): 28 to 33 s each on 16 vCPUs (Intel Xeon).", "searches for saddles and their ends with a learned potential, and not DFT (70 atoms): 26 s on one shared H100.", "rev-vdW-DF2 force constants of an adsorbate by finite differences in our DFT code, 2 runs (70 atoms): 276 to 441 s each on 16 vCPUs (AMD EPYC, Intel Xeon)."]}